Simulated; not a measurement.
{"formula": "GdCd4O(BO3)3", "space_group": "Cm", "property": "a lanthanide's 4f levels, the gap with them, and whether a valence holds", "method": {"name": "r²SCAN+U on the 4f shell, starting from the crystal as relaxed in r²SCAN", "program": "our DFT code", "settings": {"U": 5, "valence": 3}, "run_in": "r²SCAN+U, with Gd³⁺ and U = 5 eV", "in_general": "The crystal is recalculated, unmoved, with U on the 4f electrons, their spins usually parallel, without spin–orbit coupling or multiplets. Gaps are mostly too narrow: at U = 5 eV, EuO gets 0.3 eV in its measured cell, against 0.9 measured (Steeneken, arXiv:1203.6771), and less if relaxed without U. Trivalent ions' 4f levels lie 1.5 to 2.5 eV too low against anions' states, which widens Ce³⁺'s gaps. Our DFT code or VASP gives the states and their weights on the 4f shell, and our own scripts steer the shell to its valence and read the levels from those weights.", "caveats": ["Against an anion's states this method often puts a trivalent ion's 4f levels 1.5 to 2.5 eV too low, as measured gaps show.", "The U of 5 eV was chosen here among published values, partly by the measured gaps of the lanthanides' sesquioxides, which may have included this crystal."]}, "structure": {"cell": {"a": 7.934, "b": 15.711, "c": 3.528, "beta": 100.12}, "sites": [["Gd", "2a", 0.0018, 0, -0.0058], ["Cd", "4b", 0.1435, 0.3874, 0.336], ["Cd", "4b", 0.2677, 0.1842, 0.6394], ["B", "2a", 0.3752, 0, 0.7082], ["B", "4b", 0.4579, 0.3036, 0.091], ["O", "2a", 0.2011, 0, 0.5849], ["O", "2a", 0.8224, 0, 0.4209], ["O", "4b", 0.0968, 0.1435, 0.0736], ["O", "4b", 0.298, 0.3255, 0.8963], ["O", "4b", 0.4614, 0.0764, 0.7691], ["O", "4b", 0.4797, 0.232, 0.3158]], "relaxed_in": "r²SCAN", "starting_structure": "a measured one from the Crystallography Open Database"}, "values": {"band_gap_with_the_4f_electrons_by_r²SCAN+U_in_eV": 2.6, "position_of_the_highest_filled_4f_level_by_r²SCAN+U_in_eV": -4.9, "position_of_the_lowest_empty_4f_level_by_r²SCAN+U_in_eV": 6.7, "whether_the_4f_shell_keeps_its_valence_in_r²SCAN+U": true}, "notes_on_the_results": {"notes": ["4f levels: our DFT code calculated the crystal again in r²SCAN+U, with U − J = 5 eV on Gd's 4f electrons, which are in the valence, without spin–orbit coupling and without moving an atom. It started Gd as Gd³⁺, 4f⁷, with all 4f spins parallel.", "The shell keeps that count. Its empty orbitals take 0.04 electrons more, by mixing with the neighbours' states.", "The highest filled 4f level is centred 4.9 eV below the top of the filled states that are less than half 4f, and the lowest empty one 6.7 eV above that top. Against an anion's states this method often puts a trivalent ion's 4f levels 1.5 to 2.5 eV too low, as measured gaps show.", "Band gap with the 4f electrons: 2.60 eV, from states that are 0% 4f to states that are 0% 4f.", "The spin moment on Gd is 6.87 μB, and the net spin moment 7.00 μB per formula unit."]}, "run_times": {"this_calculation": ["Our DFT code, r²SCAN+U ground state and band edges (18 atoms, 32 k-points, spin-polarised): 1.7 min on 16 vCPUs (Intel Xeon)."]}}